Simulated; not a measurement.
{"formula": "La2FeCo3", "space_group": "Cmcm", "property": "electric field gradients and quadrupole couplings", "method": {"name": "r²SCAN", "program": "dft", "known_error": "In our tests on 74 crystals, none a known magnet or with a U, 83 quadrupole couplings lay typically 10% from the measured ones, but small ones can be far off, and in four salts with nearly degenerate d orbitals Fe's Mössbauer splittings were mostly 1.6 to 3 times too large."}, "notes": ["The gradients are for atoms at rest. Vzz is the tensor's principal value of largest size. A coupling is the size of eQVzz/h, for the isotope's tabulated quadrupole moment Q (Stone, IAEA, INDC(NDS)-0833, 2021). A site's number counts its element's sites in the structure's order.", "The gradients are those of the magnetic state, whose order, uneven filling of the orbitals or slight distortion can give a site a gradient or an asymmetry that the structure's symmetry forbids. Where it makes a site's atoms differ, the largest is given. An NQR line leaves out the hyperfine field of that order, which would split it.", "The remaining notes are on the crystal's structure and ground state.", "r²SCAN puts the magnetic metals Cr, Fe and Co too low in energy beside many of their compounds, so one that has been made can seem unstable, most of all where that element is among its competing phases.", "r²SCAN can give a metal moments that are too large, or that the real one lacks, and can choose the wrong order."], "caution": "Some of these results are doubtful; see the notes after them.", "structure": {"cell": {"a": 5.205, "b": 9.893, "c": 8.165}, "sites": [["La", "8f", 0, 0.3338, 0.0559], ["Fe", "4a", 0, 0, 0], ["Co", "4c", 0, 0.8405, 0.25], ["Co", "8g", 0.2301, 0.0789, 0.25]], "relaxed_in": "r²SCAN", "starting_structure": "a guess, made by putting other elements into a known structure and scaling its cell"}, "values": {"sites": {"La": {"Vzz_1e21_V_per_m2": -6.87, "asymmetry": 0.17, "isotope": "139La", "quadrupole_coupling_size_MHz": 34.2, "highest_NQR_line_MHz": 7.31}, "Fe": {"Vzz_1e21_V_per_m2": -4.14, "asymmetry": 0.62}, "Co1": {"Vzz_1e21_V_per_m2": -2.48, "asymmetry": 0.33, "Vzz_axis": "along c", "isotope": "59Co", "quadrupole_coupling_size_MHz": 25.2, "highest_NQR_line_MHz": 5.34}, "Co2": {"Vzz_1e21_V_per_m2": 1.94, "asymmetry": 0.06, "Vzz_axis": "at 35° to its shortest bond (to Co)", "isotope": "59Co", "quadrupole_coupling_size_MHz": 19.7, "highest_NQR_line_MHz": 4.21}}}, "ground_state": {"method": "r²SCAN", "program": "dft", "energy_above_hull_meV_per_atom": 204, "magnetic_order": "antiferromagnetic"}, "notes_on_the_results": {"notes": ["By Löwdin's projections, Co1's d orbitals hold 7.83 electrons, and dxy + dx²−y² − (dxz + dyz)/2 − dz² is −0.17, with z along the axis of Vzz; Co2's d orbitals hold 7.77 electrons, and dxy + dx²−y² − (dxz + dyz)/2 − dz² is +0.06, with z along the axis of Vzz. These counts move charge from anions to cations, so they compare only between sites with like neighbours, and to about 0.03 electron. A positive imbalance makes Vzz more positive, but uneven p orbitals, which aren't counted, often outweigh it.", "At La and Fe, a coarser mesh of k-points may change the gradient by up to a quarter, or by 0.04 × 10²¹ V/m² where it is small.", "The remaining notes are on the crystal's structure and ground state.", "The crystal's relaxation began in space group P6_3/mmc with 12 atoms in the primitive cell, and didn't keep that symmetry.", "Against the structure on which the magnetic orders were first compared, the lowest one's relaxation strains the crystal by up to 6.7% and shifts atoms by up to 0.11 Å."]}, "run_times": {"this_property": ["r²SCAN single point with electric field gradients, 2 runs (24 atoms, spin-polarised): 3.5 min (224 k-points) and 4.1 min (450 k-points) on 16 vCPUs.", "r²SCAN single point (24 atoms, 224 k-points, spin-polarised): 3.3 min on 16 vCPUs (AMD EPYC).", "Together these used 2.9 vCPU-hours."]}}